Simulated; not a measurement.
{"property": "binding energies and charge levels of a defect pair", "host": "fluorite CeO₂", "formula": "CeO2", "space_group": "Fm-3m", "defect": "Sc on a site of Ce next to a vacancy of O", "symbol": "Sc_Ce–v_O", "method": "The defects' values and the gaps are calculated by DFT, and not measured. The main ones are the hybrid HSE06's, with r²SCAN's beside them where those were obtained. The program is the DFT code, a plane-wave PAW code, at 420 eV, with one mean-value k-point in each supercell. In every functional the cell is held at r²SCAN's lattice, and the host's sites and the distances between them are r²SCAN's. At each charge r²SCAN relaxed many starts in the small cell (sites, bonds made or broken, spins and random moves), and the best of those in the main cell. HSE06 then relaxed the best few at the charges that might be stable, with further starts where a carrier might settle on one atom. Charged cells have Kumagai and Oba's correction (Phys. Rev. B 89, 195205), by our own code, with the static permittivity. Band edges are the perfect crystal's in the same functional, a hybrid's from a coarse mesh plus r²SCAN's change to a fine one, and they aren't shifted to the measured gap. As a check of the size, r²SCAN's lowest structures were relaxed again in the large cell. There is no spin–orbit coupling, dispersion term or vibrational energy. Each run's spin is collinear and fixed. Open shells with no net spin were tried only on dangling bonds in a covalent crystal, or where some moments had turned over by themselves. Holes on separate anions were mostly tried only with parallel spins, so their net spin is undecided.", "known_error": "Against 60 measured levels of pairs, most of them in Si and none a deep one in an oxide, this method's HSE06 missed by 0.09 eV on average and by at most 0.42, so close levels or spins may be in the wrong order, and 14 of the 60 came out metastable or at or beyond a band's edge. Against 18 measured binding energies HSE06 missed by 0.21 eV on average and by at most 0.74, nearly always binding too strongly. Other functionals' values weren't checked against measurements. Levels in wide-gap oxides and nitrides are probably less sure, since they move with the share of exact exchange. The large cell moved about 95% of r²SCAN's levels and bindings by 0.09 eV or less, though it tends to move a layered host's further. Searching 61 defects again, with three times the random moves, found a lower state in HSE06 for 5 of them, by 0.2 to 0.5 eV, and at 7 of 183 stable charges.", "definitions": "The two parts are nearest neighbours of their kinds of site, and an interstitial lies beside its partner or on an atom beside it. A binding energy is the separate parts' energy less the pair's, so it's positive where they attract. At a fixed charge the parts share it in the cheapest way that their counted states allow, which may leave a hole (h⁺) or an electron (e⁻) to the crystal. At a given Fermi level each has its own stable charge, and electrons come and go at that level. A neutral defect is the lowest of its neutral state and its charged ones with their carriers given to the crystal, at the band's edge or self-trapped. Each charge has the lowest sites, shape and spin that were found for it, so a level may join states on unlike sites. Levels are thermodynamic. Stable charges, structures and unlabelled values are HSE06's. A level at or just beyond an edge is of a localised state, and may lie inside the real gap, above all where HSE06's is too narrow. Another functional's values are for the same charges, from its own valence band, and may lie outside its own gap. They're left out where no such state was obtained in it, or its lowest isn't counted. A state isn't counted if a carrier has over 30% of its weight spread on the far half of the atoms, so shallow, hydrogen-like levels are missing, and such a donor or acceptor shows as charged across the gap. Nor is one in which the host breaks down at an extreme charge, by joining its anions with more holes than the parts bring or by further atoms leaving their sites, though most that have a milder charge's shape do count, as do most pairs with v_O at +2. Such states weren't searched in full. A state's energy is its cell's less the perfect cell's, with its electrons exchanged at the valence band's top and no reservoir for its atoms. Its nearest atoms are in Å from its middle. An atom's moment is the spin in its share of the cell, which can be a neighbour's dangling bond's. A small v is a vacancy.", "notes_with_values_in_HSE06_unless_they_name_another_method": ["Some of these results are doubtful; see the notes after them."], "band_gap_eV": {"HSE06": 3.52, "r2SCAN": 2.2}, "binding_energies": {"at_fixed_charge": [{"reaction": "Sc_Ce(0) + v_O(+2) → Sc_Ce–v_O(+2)", "binding_eV": {"HSE06": 0.67, "r2SCAN": 0.68, "r2SCAN_in_the_large_cell": 0.71}}, {"reaction": "Sc_Ce(-1) + v_O(+2) → Sc_Ce–v_O(+1)", "binding_eV": {"HSE06": 0.77, "r2SCAN": 0.85, "r2SCAN_in_the_large_cell": 0.87}}, {"reaction": "Sc_Ce(-1) + v_O(+1) → Sc_Ce–v_O(0)", "binding_eV": {"HSE06": 0.73}}], "by_fermi_level_in_HSE06": [{"fermi_level": "the host's own trapped hole's", "reaction": "Sc_Ce(+2) + v_O(+2) + 2 e⁻ → Sc_Ce–v_O(+2)", "doubt": "Undecided, since in HSE06 it would move by -2.0 eV with the rearranged states that aren't counted.", "binding_eV": {"HSE06": -0.1}}, {"fermi_level": "mid-gap", "reaction": "Sc_Ce(-1) + v_O(+2) → Sc_Ce–v_O(+1)", "binding_eV": {"HSE06": 0.77}}, {"fermi_level": "the host's own trapped electron's", "reaction": "Sc_Ce(-1) + v_O(0) → Sc_Ce–v_O(0) + e⁻", "binding_eV": {"HSE06": 0.55}}], "between_neutral_defects_in_HSE06": {"binding_eV": {"HSE06": 2.84}, "with_their_carriers_in_the_crystal": []}, "further_apart_in_r2SCAN": {"charge": 1, "about": "Some pairings beyond nearest neighbours, on the nearest pair's kinds of site, each relaxed once at its spin, with no search. A negative energy means that it's bound more strongly.", "pairings": [{"sites_apart_Å": 4.51, "energy_above_the_nearest_pair_eV": {"r2SCAN": 0.57}}]}}, "stable_charges_in_HSE06": [2, 1, 0], "charge_transition_levels": [{"transition": "(+2/+1)", "above_valence_band_eV": {"HSE06": 0.69, "r2SCAN": 0.02, "r2SCAN_in_the_large_cell": 0.03}, "below_conduction_band_in_HSE06_eV": 2.83}, {"transition": "(+1/0)", "above_valence_band_eV": {"HSE06": 2.89}, "below_conduction_band_in_HSE06_eV": 0.63}], "parts_alone": {"Sc_Ce": {"stable_charges_in_HSE06": [2, 1, -1], "charge_transition_levels": [{"transition": "(+2/+1)", "above_valence_band_eV": {"HSE06": 0.64, "r2SCAN": -0.06, "r2SCAN_in_the_large_cell": -0.08}, "below_conduction_band_in_HSE06_eV": 2.88}, {"transition": "(+1/-1)", "above_valence_band_eV": {"HSE06": 0.79, "r2SCAN": 0.18, "r2SCAN_in_the_large_cell": 0.17}, "below_conduction_band_in_HSE06_eV": 2.73}], "levels_of_metastable_charges_between": [{"transition": "(+1/0)", "above_valence_band_eV": {"HSE06": 0.79, "r2SCAN": 0.17, "r2SCAN_in_the_large_cell": 0.16}, "below_conduction_band_in_HSE06_eV": 2.73}, {"transition": "(0/-1)", "above_valence_band_eV": {"HSE06": 0.79, "r2SCAN": 0.18, "r2SCAN_in_the_large_cell": 0.19}, "below_conduction_band_in_HSE06_eV": 2.73}]}, "v_O": {"stable_charges_in_HSE06": [2, 1, 0], "charge_transition_levels": [{"transition": "(+2/+1)", "above_valence_band_eV": {"HSE06": 2.85, "r2SCAN": 2.13}, "below_conduction_band_in_HSE06_eV": 0.67}, {"transition": "(+1/0)", "above_valence_band_eV": {"HSE06": 2.91, "r2SCAN": 2.18}, "below_conduction_band_in_HSE06_eV": 0.61}]}}, "states": [{"method": "HSE06", "charge": 2, "stable_for_fermi_levels_eV": [0.0, 0.69], "net_spin_μB": 1, "structure": "One Sc lies 0.32 Å from an 8-fold site of Ce, with 7 O at 2.10 to 2.32 Å. A 4-fold site of O is empty, 2.63 Å from the Sc. Its largest moments, in μB, are 0.86 on O.", "energy_eV": {"HSE06": 5007.668}, "of_which_Kumagai_Oba_correction_eV": -0.229, "nearest_atoms": ["Sc 0.69 -0.79 0.80", "O 1.31 0.67 -0.68", "O 2.00 -1.95 1.95", "O -0.66 -1.97 1.98", "O -0.69 0.73 1.70", "O -0.72 -1.72 -0.72", "O 2.03 -1.86 -0.75", "O 2.05 0.76 1.86", "O -3.13 0.79 -0.80", "Ce -2.11 2.21 0.67", "Ce -2.13 -0.67 -2.21", "O -0.71 0.82 -3.31", "O -0.70 3.32 -0.83", "Ce 0.70 2.30 -2.32"], "next_state_found": {"method": "HSE06", "higher_by_eV": {"HSE06": 0.05}, "net_spin_μB": 1, "structure": "One Sc lies 0.30 Å from an 8-fold site of Ce, with 7 O at 2.10 to 2.38 Å. A 4-fold site of O is empty, 2.63 Å from the Sc. Its largest moments, in μB, are 0.70 on O and 0.27 on O."}}, {"method": "HSE06", "charge": 1, "stable_for_fermi_levels_eV": [0.69, 2.89], "net_spin_μB": 0, "structure": "One Sc lies on an 8-fold site of Ce, with 7 O at 2.12 to 2.32 Å. A 4-fold site of O is empty, 2.59 Å from the Sc.", "energy_eV": {"HSE06": 5008.357}, "of_which_Kumagai_Oba_correction_eV": -0.15, "nearest_atoms": ["Sc 0.75 -0.74 0.75", "O 1.96 -1.98 1.96", "O 1.98 0.68 1.97", "O -0.72 0.72 1.65", "O 1.66 0.71 -0.73", "O 1.97 -1.98 -0.70", "O -0.71 -1.98 2.01", "O -0.75 -1.72 -0.72", "O -0.75 0.73 -3.22", "O -3.23 0.74 -0.75", "Ce -2.17 2.16 0.71", "Ce 0.71 2.16 -2.18", "Ce -2.18 -0.73 -2.18", "O -0.74 3.23 -0.76"]}, {"method": "HSE06", "charge": 0, "stable_for_fermi_levels_eV": [2.89, 3.52], "net_spin_μB": 1, "structure": "One Sc lies on an 8-fold site of Ce, with 7 O at 2.12 to 2.30 Å. A 4-fold site of O is empty, 2.59 Å from the Sc. Its largest moments, in μB, are 0.95 on Ce.", "energy_eV": {"HSE06": 5011.248}, "of_which_Kumagai_Oba_correction_eV": 0, "nearest_atoms": ["Sc 0.75 -0.74 0.75", "O 1.97 -1.97 1.96", "O 1.98 0.68 1.97", "O -0.70 0.72 1.66", "O 1.64 0.71 -0.73", "O -0.68 -1.97 2.01", "O 1.98 -1.98 -0.69", "O -0.73 -1.71 -0.72", "O -3.15 0.78 -0.79", "Ce 0.71 2.16 -2.18", "O -0.74 0.73 -3.24", "Ce -2.17 2.17 0.72", "Ce -2.17 -0.73 -2.18", "O -0.73 3.25 -0.76", "Ce -4.82 -0.62 0.61"], "next_state_found": {"method": "HSE06", "higher_by_eV": {"HSE06": 0.04}, "net_spin_μB": 1, "structure": "One Sc lies on an 8-fold site of Ce, with 7 O at 2.13 to 2.32 Å. A 4-fold site of O is empty, 2.60 Å from the Sc. Its largest moments, in μB, are 0.95 on Ce."}}], "search": {"charges_tried": [-1, 0, 1, 2], "r2SCAN_relaxations_in_the_small_cell": 119, "r2SCAN_relaxations_in_the_main_cell": 7, "HSE06_relaxations": 10}, "host_crystal": {"lattice": "relaxed in r²SCAN", "primitive_cell_Å": ["2.7185 -2.7185 0.0000", "-2.7185 0.0000 -2.7185", "2.7185 2.7185 0.0000"], "atoms_Å": ["Ce 0.0000 0.0000 0.0000", "O 1.3593 -1.3593 -1.3593", "O 1.3593 1.3593 -1.3593"], "static_permittivity_in_r2SCAN_xx_yy_zz": [28.5, 28.5, 28.5], "supercells": {"small": {"atoms": 72, "nearest_image_Å": 10.2}, "main": {"atoms": 120, "nearest_image_Å": 12.8, "matrix": [[4, 3, 2], [2, 3, -1], [-2, 2, 1]], "k_point": [0.23, -0.23, -0.25]}, "large": {"atoms": 240, "nearest_image_Å": 16.3}}}, "notes_on_the_results": {"notes_with_values_in_HSE06_unless_they_name_another_method": ["For Sc_Ce–v_O(0), 2 of 4 relaxations in HSE06 gave no result, so a lower state may be missing.", "Sc_Ce(+1) has a state in which atoms of the host have joined or left their sites to take the further holes, which isn't counted. It would lie under the less positive charges for a Fermi level below 1.56 eV. The state that is given lies 1.53 eV above it.", "Sc_Ce(+2) has a state in which atoms of the host have joined or left their sites to take the further holes, which isn't counted. It would lie under the less positive charges for a Fermi level below 1.40 eV. The state that is given lies 1.98 eV above it.", "For v_O(-1), 1 of 1 relaxations in HSE06 gave no result, so a lower state may be missing.", "The search of v_O(-1) was cut short, or few of its relaxations ended as this defect, so a lower state may be missing.", "For v_O(0), 3 of 5 relaxations in HSE06 gave no result, so a lower state may be missing.", "For v_O(+1), 3 of 5 relaxations in HSE06 gave no result, so a lower state may be missing.", "In HSE06 the host traps a hole by itself, 0.33 eV from the band's edge, so a further one that a defect holds no more than 0.05 eV deeper isn't counted.", "In HSE06 the host traps an electron by itself, 0.43 eV from the band's edge, so a further one that a defect holds no more than 0.05 eV deeper isn't counted."]}, "run_times": ["search of many r²SCAN relaxations, four at a time, in the small cell, 7 runs (71 to 72 atoms): 3,087 to 14,223 s each on 16 vCPUs (AMD EPYC).", "r²SCAN relaxation, in the main cell, 9 runs: 131 to 2,036 s each on 8 vCPUs (AMD EPYC).", "HSE06 band edges, in the primitive cell (3 atoms): 7 s on 32 vCPUs (AMD EPYC).", "r²SCAN band edges, in the primitive cell, 2 runs (3 atoms): 3 to 38 s each on 32 vCPUs (AMD EPYC).", "HSE06 relaxation, in the main cell, 9 runs: 49 to 2,052 s each on one H100.", "HSE06 relaxation, in the main cell, which ended unfinished, 5 runs: 27 to 48 s each on one H100.", "r²SCAN relaxation, in the large cell, 3 runs: 25 to 106 s each on one H100."]}